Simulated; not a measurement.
{"formula": "GaAlP2S8", "space_group": "P222", "property": "Seebeck coefficient against doping and temperature", "of": {"carriers": "electrons"}, "method": {"name": "Boltzmann equation at a constant relaxation time, on HSE06's bands with spin–orbit coupling, as our own script fitted them to its levels and r²SCAN's", "program": "The DFT code and BoltzTraP2 26.3.1", "known_error": "In our only tests with gaps over 1 eV in r²SCAN, on three oxides and TiCoSb, whose gaps reach 2.2 eV, it fell short of all 14 measured coefficients, typically by a third. Our checks add no k-points between the lines that a note describes, so a value can occasionally be off by several times what they show, above all where many bands cross near an edge, as in a supercell."}, "notes": ["Each mass is that of one parabolic band with as many electrons and the same conductivity or Seebeck coefficient.", "The values without an axis are for grains of all orientations side by side.", "While one sign of carrier conducts, the coefficient depends on how the relaxation time changes with energy, and not on its length. The second set of values has scattering in proportion to the density of states, which in doped crystals missed measurements by more, nearly always falling short, and sometimes had the wrong sign.", "Doping only moves the Fermi level in the static crystal's bands, which is crude at 10²¹ per cm³. Phonon drag and polarons are left out, and whether the crystal can be so doped or so heated isn't calculated.", "The remaining notes are on the crystal's structure and ground state.", "The gap in r²SCAN+rVV10 is typically 20 to 30% too narrow, by our tests."], "caution": "Some of these results are doubtful; see the notes after them.", "values": {"net_doping_per_cm3": [1e+18, 1e+19, 1e+20, 1e+21], "seebeck_coefficient_microvolt_per_K": {"300 K": [-692, -493, -295, -104], "600 K": [-753, -555, -357, -162], "900 K": [-793, -595, -397, -201]}, "seebeck_coefficient_with_scattering_by_density_of_states_microvolt_per_K": {"300 K": [-658, -460, -266, -72], "600 K": [-729, -531, -333, -141], "900 K": [-785, -587, -389, -200]}, "seebeck_coefficient_by_axis_microvolt_per_K": {"a": {"300 K": [-683, -484, -286, -88], "600 K": [-737, -539, -340, -143], "900 K": [-777, -579, -380, -185]}, "b": {"300 K": [-716, -518, -322, -136], "600 K": [-791, -592, -394, -200], "900 K": [-832, -634, -436, -240]}, "c": {"300 K": [-694, -496, -298, -110], "600 K": [-750, -552, -353, -154], "900 K": [-776, -577, -378, -178]}}, "conductivity_over_relaxation_time_1e18_per_ohm_m_s": {"300 K": [0.011, 0.11, 1.1, 9.7], "600 K": [0.0082, 0.082, 0.81, 7.1], "900 K": [0.0064, 0.064, 0.64, 5.8]}, "conductivity_over_relaxation_time_by_axis_1e18_per_ohm_m_s": {"a": {"300 K": [0.02, 0.2, 2.0, 16], "600 K": [0.013, 0.13, 1.3, 11], "900 K": [0.0096, 0.096, 0.94, 8.2]}, "b": {"300 K": [0.0066, 0.066, 0.66, 6.7], "600 K": [0.0061, 0.061, 0.61, 5.9], "900 K": [0.0058, 0.058, 0.57, 5.6]}, "c": {"300 K": [0.0072, 0.072, 0.71, 6.3], "600 K": [0.0053, 0.053, 0.52, 4.6], "900 K": [0.0039, 0.039, 0.39, 3.5]}}, "fermi_level_above_the_conduction_band_bottom_eV": {"300 K": [-0.15, -0.09, -0.03, 0.06], "600 K": [-0.35, -0.23, -0.11, 0.02], "900 K": [-0.57, -0.4, -0.22, -0.02]}, "conductivity_mass_in_electron_masses": {"300 K": [2.5, 2.5, 2.5, 2.9], "600 K": [3.4, 3.4, 3.5, 4.0], "900 K": [4.4, 4.4, 4.4, 4.9]}, "seebeck_mass_in_electron_masses": {"300 K": [4.6, 4.6, 4.6, 3.8], "600 K": [3.7, 3.7, 3.7, 3.4], "900 K": [3.4, 3.4, 3.4, 3.2]}, "highest_power_factor_over_relaxation_time_1e10_W_per_m_K2_s": {"300 K": 14, "600 K": 19, "900 K": 23}, "doping_at_that_power_factor_per_cm3": {"300 K": 4e+20, "600 K": 7e+20, "900 K": 1e+21}, "seebeck_coefficient_at_that_power_factor_microvolt_per_K": {"300 K": -178, "600 K": -187, "900 K": -201}, "gap_of_these_bands_eV": 3.71}, "structure": {"cell": {"a": 5.649, "b": 5.728, "c": 9.343}, "sites": [["Ga", "1a", 0, 0, 0], ["Al", "1f", 0.5, 0, 0.5], ["P", "1c", 0, 0.5, 0], ["P", "1d", 0, 0, 0.5], ["S", "4u", 0.2128, 0.2781, 0.1168], ["S", "4u", 0.2252, 0.2051, 0.6199]], "relaxed_in": "r²SCAN+rVV10", "starting_structure": "a calculated one, made by putting other elements into a structure from the Materials Project or the Crystallography Open Database and relaxing it with the learned potential PET-OMat"}, "ground_state": {"method": "r²SCAN+rVV10", "program": "dft", "energy_above_hull_meV_per_atom": 38, "magnetic_order": "none"}, "notes_on_the_results": {"notes": ["The bands are r²SCAN's, corrected by a fit to HSE06's own levels at 50 k-points. Near the edges the fit misses a point that is left out of it by about 6 meV, on average.", "The bands have a gap of 3.71 eV, against a gap of 2.92 eV in r²SCAN with spin–orbit coupling.", "Within 0.3 eV of their bottom, the conduction bands have minima at a point near k = (0.5, 0.38, 0) (2 valleys), at the zone-boundary point k = (0.5, 0.5, 0) (one valley, 0.08 eV higher), at Γ (one valley, 0.09 eV higher), at Γ (one valley, 0.17 eV higher) and further off at other points. Here k is in the reciprocal axes of the conventional cell. Valleys with a barrier of under 15 meV between them count as one. Where two bands cross, the interpolation can make the crossing look like a valley.", "The sums count the calculated bands' states within 1.2 eV of the band edges, with BoltzTraP2's limit on the Fermi function's argument (fd._FD_XMAX) set to 60. For the second set, our script finds the mean squared velocity at each energy in bins of 0.005 meV, on up to eight randomly shifted k-meshes.", "BoltzTraP2 interpolated the bands from 389 k-points that symmetry leaves distinct, and misses further points near the edges by about 1 meV. The crystal's lattice planes lie up to 9.3 Å apart, so each k-point near a band edge was put on a line of 12 across the zone, at right angles to those planes. As a check, the sums were repeated with lines of half as many, and with a Fourier series that is smoother from one line to the next, each time with other random shifts. That changes the given tables of Seebeck coefficients and conductivities by 1% or less, with a coefficient's size taken as at least 86 μV/K and at most 500.", "The highest power factor is sought among the dopings of 10¹⁷ to 10²¹ per cm³ that give the coefficient the carriers' own sign, and leave the Fermi level within 0.5 eV of the gap. At 900 K it is still rising at one of those limits.", "The remaining notes are on the crystal's structure and ground state.", "The crystal's relaxation moved far from the starting structure."]}, "run_times": {"this_property": ["r²SCAN single point, 2 runs (12 atoms): 11 s (36 k-points) and 16 s (120 k-points) on 4 vCPUs (AMD EPYC).", "r²SCAN single point with band energies (12 atoms, 36 k-points, bands at 74 k-points): 11 s on 16 vCPUs (AMD EPYC).", "r²SCAN single point with band energies (12 atoms, 36 k-points, bands at 18 k-points): 13 s on 4 vCPUs (AMD EPYC).", "r²SCAN+SOC single point with band energies, 6 runs (12 atoms, 36 k-points): from 10 s (bands at 9 k-points) to 34 s (bands at 143 k-points) on 16 vCPUs (AMD EPYC), summing to 92 s.", "Gaussian-process model of a hybrid's correction to the bands, 3 runs: 2 to 3 s each on 4 vCPUs (AMD EPYC), summing to 7 s.", "HSE06+SOC single point with band energies, 2 runs (12 atoms, 18 k-points, light settings): 91 s (bands at 19 k-points) and 2.3 min (bands at 23 k-points) on 16 vCPUs (AMD EPYC).", "r²SCAN+SOC single point with band energies, 2 runs (12 atoms, 36 k-points, bands at 120 k-points): 54 s to 1.9 min each on 16 vCPUs (Intel Xeon).", "BoltzTraP2, band interpolation and Boltzmann transport, 3 runs (12 atoms, 26 bands): from 45 s to 49 s (both of those: 389 irreducible k-points) on 4 vCPUs (Intel Xeon), summing to 2.4 min.", "BoltzTraP2, band interpolation and search for valleys (12 atoms, 26 bands, 155 irreducible k-points): 4 s on 4 vCPUs (Intel Xeon).", "Together these used 2.4 vCPU-hours."]}}